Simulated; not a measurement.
{"formula": "Mg(NH3)2Cl2", "space_group": "C2/m", "property": "point defect", "of": {"defect": "H vacancy", "site": ["H", "8j", 0.1851, 0.3989, 0.8645]}, "method": {"name": "r²SCAN+rVV10 supercell at one k-point, searched from several starting structures in PBEsol, corrected for its size, and set against HSE06's band edges", "program": "VASP 6.6.1, with our DFT code for the band edges and the permittivity, and pydefect 0.10.1 for the correction"}, "notes": ["The remaining notes are on the crystal's structure and ground state.", "The gap in r²SCAN+rVV10 is typically 20 to 30% too narrow, by our tests."], "caution": "Some of these results are doubtful; see the notes after them.", "structure": {"cell": {"a": 8.066, "b": 8.049, "c": 3.724, "beta": 90.97}, "sites": [["Mg", "2a", 0, 0, 0], ["N", "4i", 0.2654, 0, 0.0079], ["H", "4i", 0.316, 0, 0.7599], ["H", "8j", 0.1851, 0.3989, 0.8645], ["Cl", "4h", 0, 0.2162, 0.5]], "relaxed_in": "r²SCAN+rVV10", "starting_structure": "a calculated one from the Materials Project"}, "values": {"host_band_gap_eV": 6.37, "stable_charges": [1, 0, -1], "transition_levels": [{"charges": "+1/0", "above_valence_band_eV": 1.11, "below_conduction_band_eV": 5.26}, {"charges": "0/-1", "above_valence_band_eV": 3.27, "below_conduction_band_eV": 3.11}], "formation_energy_with_fermi_level_at_valence_band_top_eV": {"+1": 1.09, "0": 2.2, "-1": 5.46}, "formation_energy_with_fermi_level_in_mid_gap_eV": 2.2, "growth_for_these_energies": {"chemical_potentials_from_elements_at_0_K_eV": {"H": -0.32}, "in_equilibrium_with": ["N₂ gas at 1000 K and 1 bar", "solid MgCl₂ from the Materials Project"]}, "unpaired_electrons": {"+1": 0, "0": 1, "-1": 0}, "capture_of_a_carrier": {"charge_before": -1, "captures": "hole", "zero_phonon_line_eV": 3.26, "relaxation_energy_eV": 1.16, "mean_phonon_energy_meV": 105, "huang_rhys_factor": null, "classical_barrier_to_nonradiative_capture_eV": 0.96, "emission_peak_if_radiative_eV": 2.11, "emission_width_at_300_K_eV": 0.83}}, "ground_state": {"method": "r²SCAN+rVV10", "program": "our DFT code", "energy_above_hull_meV_per_atom": 0, "magnetic_order": "none"}, "notes_on_the_results": {"notes": ["The perfect crystal gains by a distortion that a defect or a carrier set off in another calculation, so it is probably unstable at 0 K, and these numbers are for the undistorted form.", "Charges from +1 to −1 were calculated, in a supercell of 88 atoms whose images lie 10.9 Å apart. There, at one mean-value k-point, away from Γ, VASP relaxed six defect structures with PBEsol, and then, with r²SCAN+rVV10, the best at each charge that the defect held. A relaxation stops, often at its first step in the second functional, once it is predicted to gain under 4 meV more in the first or 8 meV in the second, and that gain is counted. One that runs out of steps may have up to 50 meV left. The size correction (after Kumagai and Oba) uses a static permittivity of 4.0 to 5.5 by axis. Of two sites it is on the one that is lowest at a charge of −1, by 0.00 eV in PBEsol. Its other charges were started only there, and on another site its levels may differ.", "Aligned by the mean electrostatic potential, HSE06's valence-band top lies 0.62 eV below r²SCAN+rVV10's, and its conduction-band bottom 0.26 eV above r²SCAN+rVV10's, whose gap is 5.49 eV with the supercell's settings. Unless it is said below, a deep level stays put while those edges move, so its depth changes by that edge's shift.", "At a charge of −1, one H atom nearby moves 1.2 Å, to lie between two empty sites, and then has 1 N at 1.02 Å, while 3 other H atoms move 0.6 to 0.7 Å towards the site. At a charge of 0, with one unpaired electron and 88% of the atoms' spin on one N, its nearest N (at first 1.02 Å away) moves about 0.1 Å outwards. At a charge of +1, one N atom nearby moves 1.1 Å away from the site, and then has 2 H at 1.03 Å.", "By these energies the crystal can't form from Cl₂, H₂ and N₂ at 1000 K and 1 bar (−1.20 eV for Cl, −0.71 eV for H and −1.03 eV for N), so the growth that needs the least of those gases is taken, whether or not it is the best.", "At a charge of −1 the defect can capture a hole from the valence-band top, which frees 3.26 eV. The atoms then move, by 4.0 amu^½ Å in mass-weighted distance, and give 1.16 eV to phonons, so the emission peaks at 2.11 eV. Of that relaxation, 0.35 eV is the correction for the cell's size, mostly for the ions' polarisation beyond it. The motion and its forces are only those within the cell. By the forces that set off that motion, the phonons' mean energy is 105 meV, and so the Huang–Rhys factor is 11. That makes the band 0.82 eV wide at half its height in the cold, and 0.83 eV at 300 K. The two states' parabolas cross 0.96 eV up, which is the classical barrier to capture without light. Any error in HSE06's gap passes into these energies. Stiff modes rule the phonons' mean energy, and far softer ones the atoms' motion, so that Huang–Rhys factor can't be trusted. In our tests in GaN, this method's emission peaks were 0.15 to 0.9 eV too low.", "With the Fermi level less than 0.91 eV below the conduction-band bottom its energy is below zero, so it would form until it had pushed the Fermi level back.", "Only the nearest neighbours are listed, so longer bonds may be left out. HSE06 often makes so wide a gap too narrow, by a few tenths of an eV or, in the widest, by over 2 eV, so levels may lie further from one edge or both than is given, and one just inside the true gap may be missed. The edges' error also passes into the formation energies of charged states, and of those with a shallow or localised carrier.", "The remaining notes are on the crystal's structure and ground state.", "The crystal's relaxation began in space group C2 with 11 atoms in the primitive cell, and ended within 0.03 Å of the higher symmetry of space group C2/m."], "on_the_method": {"known_error": "This sort of defect wasn't checked systematically, but donors' levels deeper than 0.1 eV were 0.4 eV from measured ones on average, and anion vacancies' 0.6 eV; formation energies were 0.5 eV off for Schottky and Frenkel pairs, nearly all in halides, and a like calculation of neutral oxygen vacancies was 0.8 eV off."}}, "run_times": {"this_property": ["Our DFT code, r²SCAN single point, 2 runs (11 atoms): 6 s (72 k-points) and 12 s (320 k-points) on 4 vCPUs (Intel Xeon).", "Our DFT code, r²SCAN single point with band energies, 3 runs (11 atoms): from 7 s (72 k-points, bands at 5 k-points) to 11 s (72 k-points, bands at 151 k-points) on 4 vCPUs (Intel Xeon), summing to 27 s.", "Our DFT code, HSE06 single point (11 atoms, 54 k-points): 15 s on 16 vCPUs (Intel Xeon).", "Our DFT code, r²SCAN DFPT Γ-point phonons, permittivity and Born charges with their ground state (11 atoms, 72 k-points, further k-points of its own for the field's response): 19 s on 16 vCPUs (Intel Xeon).", "pydefect, finite-size charge corrections, 6 runs: 2 to 4 s each on 4 vCPUs (Intel Xeon), summing to 16 s.", "Its runs, timed or not, include those on the perfect crystal, and any on an element, but not those behind its hull of competing phases."]}}